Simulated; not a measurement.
{"formula": "PbAl2Ti2O8", "space_group": "P-3", "property": "relaxed structure and formation energy", "method": {"name": "r²SCAN", "program": "dft", "known_error": "On oxides and halides in our tests, it missed measured formation enthalpies by 0.07 eV per atom and volumes by 1% on average. Its competing phases and elements may have used any of our builds. Put on one zero, their energies agreed within 0.13 meV per atom in nine of ten, but about one magnetic run in fifty ended in another state."}, "notes": ["A learned potential took the relaxation's first steps, and DFT finished it. No distortion of lower symmetry was looked for, except any that an order of spins or orbitals brings, so the crystal may be unstable against one.", "The values with spin–orbit coupling rest on a further run, with no atom moved. All the others leave it out. In our tests on four compounds of Pb, formation energies lay 0.12 eV per atom below measured enthalpies on average without the coupling, and 0.03 below with it.", "The hull is built from a list of measured and predicted phases of these elements, in the same method. Most of those were relaxed by a learned potential and then loosely by DFT, which in a few left the potential's cell as it was.", "In our tests the cohesive energies of 22 transition metals missed by 0.4 eV per atom on average, and a compound carries its elements' errors in proportion.", "Without spin–orbit coupling, which lowers free atoms of Tl, Pb, Bi and Po, the cohesive energy is too high.", "A label such as O1 counts that element's sites, in the structure's order.", "The formation energy is relative to fcc Pb, fcc Al, ω-Ti (lower in r²SCAN than its usual form) and O₂ molecules.", "Our list of phases has no other structure of this formula, so none was compared.", "In a wide-gap oxide of Ti, V, Nb, Ta, Mo or W, the gap in r²SCAN is typically 0 to 15% below the measured edge of absorption, by our tests.", "With spin–orbit coupling a gap in r²SCAN is usually too narrow, so it needn't be nearer the real one than the gap without."], "structure": {"cell": {"a": 5.474, "c": 7.727}, "sites": [["Pb", "1a", 0, 0, 0], ["Al", "2d", "1/3", "2/3", 0.272], ["Ti", "2d", "1/3", "2/3", 0.7235], ["O", "2d", "1/3", "2/3", 0.4966], ["O", "6g", 0.0069, 0.3928, 0.1945]], "relaxed_in": "r²SCAN", "before_relaxation": {"source": "a calculated one, made by putting other elements into a structure from the Materials Project or the Crystallography Open Database and relaxing it with the learned potential PET-OMat", "space_group": "P-3", "cell": {"a": 5.523, "c": 7.821}, "sites": [["Pb", "1a", 0, 0, 0], ["Al", "2d", "1/3", "2/3", 0.2736], ["Ti", "2d", "1/3", "2/3", 0.7232], ["O", "2d", "1/3", "2/3", 0.4975], ["O", "6g", 0.0074, 0.3923, 0.1958]]}}, "values": {"formation_energy_eV_per_atom": -2.936, "energy_above_hull_meV_per_atom": 86, "cohesive_energy_eV_per_atom": 6.17, "band_gap_eV": 4.64, "gap_is_direct": false, "least_direct_gap_eV": 4.78, "density_g_per_cm3": 4.02, "volume_Å3_per_atom": 15.42, "magnetic_order": "none", "formation_energy_with_spin_orbit_eV_per_atom": -2.908, "band_gap_with_spin_orbit_eV": 4.29, "least_direct_gap_with_spin_orbit_eV": 4.39, "dimensions_of_bonding": 3, "is_polar": false, "nearest_neighbours_Å": {"Al–O": 1.74, "Ti–O": 1.75, "Pb–O": 2.61}, "neighbours": {"Pb": "6 O at 2.61 Å [PbO₆ octahedron]", "Al": "4 O (1 at 1.74 and 3 at 1.77 Å) [AlO₄ tetrahedron]", "Ti": "4 O (1 at 1.75 and 3 at 1.84 Å) [TiO₄ tetrahedron]", "O1": "1 Al at 1.74 Å and 1 Ti at 1.75 Å (Al–O–Ti 180°)", "O2": "1 Al at 1.77 Å, 1 Ti at 1.84 Å (Al–O–Ti 123°) and 1 Pb at 2.61 Å"}, "shortest_distances_of_other_pairs_Å": {"Al–Ti": 3.16, "Pb–Al": 3.8, "Pb–Ti": 3.82}, "lowest_mixture_of_other_formulas": [{"formula": "PbTi3O7", "space_group": "P2_1/m", "share_of_atoms": 0.423, "formation_energy_eV_per_atom": -2.979, "structure_is_from": "the Materials Project"}, {"formula": "Al2O3", "space_group": "R-3c", "share_of_atoms": 0.385, "formation_energy_eV_per_atom": -3.308, "structure_is_from": "the Materials Project"}, {"formula": "PbTiO3", "space_group": "P4mm", "share_of_atoms": 0.192, "formation_energy_eV_per_atom": -2.544, "structure_is_from": "the Materials Project"}], "energy_above_that_mixture_meV_per_atom": 86}, "notes_on_the_results": {"notes": ["Through its 6 O, Pb shares corners with 6 Al and 6 Ti. Through its 4 O, Al shares corners with 3 Pb and 4 Ti. Through its 4 O, Ti shares corners with 3 Pb and 4 Al.", "No moments survive from a start with parallel spins.", "The band gap is indirect, from Γ to M. The least direct gap lies at a point near k = (0.46, −0.39, 0.25). Here k is in the reciprocal axes of the conventional cell."]}, "run_times": {"relaxation_and_ground_state": ["The learned potential PET-MAD, first guess at the structure, which DFT may not use (13 atoms): 12 s on 4 vCPUs (Intel Xeon).", "r²SCAN single point, 2 runs (13 atoms): 6 s (36 k-points) and 12 s (48 k-points, spin-polarised) on 4 vCPUs (Intel Xeon 6975P-C).", "r²SCAN relaxation (13 atoms, 48 k-points, 6 steps): 11 s on 4 vCPUs (Intel Xeon 6975P-C).", "r²SCAN relaxation (13 atoms, 192 k-points, 2 steps): 4 s on 16 vCPUs (AMD EPYC).", "r²SCAN single point with band energies, 3 runs (13 atoms, 48 k-points): from 5 s (bands at 31 k-points) to 9 s (bands at 52 k-points) on 4 vCPUs, summing to 19 s.", "r²SCAN+SOC single point with band energies, 2 runs (13 atoms, 36 k-points): 10 s (bands at 11 k-points) and 11 s (with a search for the band edges over many further k-points) on 4 vCPUs.", "Together these used 6.5 vCPU-minutes."]}}